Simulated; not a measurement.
{"formula": "MnSiO3", "space_group": "Pbcn", "property": "lattice thermal conductivity", "of": {"temperature_K": 300}, "method": {"name": "the phonons' Boltzmann equation with three-phonon, four-phonon and isotope scattering but none by spins, and wave-like tunnelling between branches, on forces from r²SCAN+U", "program": "The DFT code, phono3py 4.13 and FourPhonon 1.3, with our own scripts for the force constants", "known_error": "In our test of r²SCAN near 300 K on 44 crystals that are bonded in three dimensions, it lay typically 13% above single crystals' measured values and 50% above polycrystals', and one in ten was off by a factor of 2. None of those was a metal or a magnet, or held hydrogen."}, "notes": ["The crystal is taken as perfectly ordered, and any mixing of its elements on one kind of site, as in a solid solution, would usually lower the conductivity, and greatly if their masses differ widely.", "The conductivity is a mean over directions, for the perfect lattice as it is at 0 K, whether or not that survives to this temperature.", "The force constants were fitted to the forces in 36 randomly displaced supercells, with Born charges found by perturbation theory with PBEsol+U, on the crystal as relaxed in that, with a U of 3.9 eV on Mn.", "The forces are those of the antiferromagnetic state that was calculated, at 0 K. Heat that the spins carry is left out, and so is their scattering of phonons. That scattering would lower the lattice's part, above all where the spins are disordered. In our test at 300 K, MnF₂, MnO and MnTe, and NiO and Fe₂O₃ with a U, came out at 0.7 to 1.4 times their measured conductivities, but Cr₂O₃ at 3.4 times.", "The strongest bonds set the cubic forces' share, which says little of a loosely held atom.", "The carriers' medians are weighted by the heat that each mode carries, and that of the free path needn't be the product of the other two. These medians follow whichever modes still carry the heat, so more scattering can raise them.", "The carriers' speed along a direction is only its part that way, and the figures that name no direction are of the mean.", "Branches are counted from the lowest at each wavevector.", "The phonons' mesh has 175 wavevectors, and a listed mode's share of the heat is that of all its equivalent wavevectors together. The modes nearest Γ also stand for the longer waves that the mesh misses, so their shares, and those of the lowest frequencies, depend on the mesh. The four-phonon rates are sampled at random, so the lifetime and share of a mode that is scattered mostly that way can be far off.", "Tunnelling between branches is in the conductivity, and is left out of the shares of the heat and of the medians.", "The grains' walls are taken to scatter every phonon. The values by axis within one grain have the bulk crystal's tunnelling.", "An element's sites are numbered in the order in which the structure lists them.", "The heat capacity and the diffusivity too are the vibrations' alone.", "Wavevectors q are in the reciprocal axes of the conventional cell.", "The remaining notes are on the crystal's structure and ground state.", "In our tests on oxides of divalent Mn or Ni, the gap in r²SCAN with a U was mostly too narrow, by up to 1.8 eV.", "r²SCAN+U can choose the wrong magnetic order, or give one to a crystal that really has none."], "caution": "The crystal's structure or ground state is in some doubt; see the notes after the results.", "values": {"conductivity_W_per_m_K": 2.3, "conductivity_by_axis_W_per_m_K": {"a": 1.4, "b": 1.2, "c": 4.2}, "isotopically_pure_conductivity_W_per_m_K": 2.3, "conductivity_in_100_nm_grains_W_per_m_K": 2.1, "conductivity_by_axis_within_one_100_nm_grain_W_per_m_K": {"a": 1.3, "b": 1.2, "c": 4.0}, "frequency_below_which_heat_is_carried_in_100_nm_grains_cm-1": {"50%": 131, "90%": 500}, "percent_of_heat_by_the_lowest_three_branches_in_100_nm_grains": 23, "lattice_thermal_diffusivity_mm2_per_s": 0.93, "isochoric_heat_capacity_MJ_per_m3_K": 2.44, "heat_carriers": {"median_free_path_nm": 2.5, "median_speed_km_per_s": 2.4, "median_lifetime_ps": 1.1, "percent_of_heat_capacity_that_carries_half_the_heat": 5.9}, "heat_carriers_along_the_best_direction": {"median_speed_km_per_s": 2.4, "median_lifetime_ps": 0.89, "percent_of_heat_capacity_that_carries_half_the_heat": 3.9}, "heat_carriers_along_the_worst_direction": {"median_speed_km_per_s": 1.5, "median_lifetime_ps": 1.6, "percent_of_heat_capacity_that_carries_half_the_heat": 1.4}, "frequency_below_which_heat_is_carried_cm-1": {"50%": 125, "90%": 487}, "percent_of_heat_by_frequency_cm-1": {"0 to 100": 41, "100 to 200": 28, "200 to 300": 11, "300 to 400": 6, "400 to 500": 4, "500 to 600": 2, "600 to 700": 4, "over 700": 3}, "percent_of_heat_by_branch": {"1": 11, "2": 12, "3": 4, "4": 7, "5": 3, "6": 1, "7 to 120": 62}, "modes_that_carry_the_most_heat": [{"branch": 1, "at": "q = (0, 0, 1/7)", "equivalent_wavevectors": 2, "frequency_cm-1": 33, "speed_km_per_s": 4.0, "lifetime_ps": 16, "percent_of_heat": 3.9}, {"branch": 2, "at": "q = (0, 1/5, 1/7)", "equivalent_wavevectors": 4, "frequency_cm-1": 41, "speed_km_per_s": 3.7, "lifetime_ps": 7.7, "percent_of_heat": 2.4}, {"branch": 2, "at": "q = (0, 0, 1/7)", "equivalent_wavevectors": 2, "frequency_cm-1": 34, "speed_km_per_s": 3.7, "lifetime_ps": 9.2, "percent_of_heat": 1.9}, {"branch": 1, "at": "q = (1/5, 0, 1/7)", "equivalent_wavevectors": 4, "frequency_cm-1": 42, "speed_km_per_s": 3.5, "lifetime_ps": 6.4, "percent_of_heat": 1.8}, {"branch": 2, "at": "q = (1/5, 0, 0)", "equivalent_wavevectors": 2, "frequency_cm-1": 25, "speed_km_per_s": 3.4, "lifetime_ps": 13, "percent_of_heat": 1.6}, {"branch": 2, "at": "q = (1/5, 1/5, 1/7)", "equivalent_wavevectors": 8, "frequency_cm-1": 49, "speed_km_per_s": 3.1, "lifetime_ps": 3.0, "percent_of_heat": 1.1}, {"branch": 4, "at": "q = (1/5, 1/5, 0)", "equivalent_wavevectors": 4, "frequency_cm-1": 61, "speed_km_per_s": 4.7, "lifetime_ps": 2.3, "percent_of_heat": 1.0}, {"branch": 4, "at": "q = (0, 1/5, 0)", "equivalent_wavevectors": 2, "frequency_cm-1": 40, "speed_km_per_s": 5.2, "lifetime_ps": 2.8, "percent_of_heat": 0.9}], "heat_capacity_weighted_anharmonic_linewidth_percent_of_frequency": 3.5, "cubic_forces_at_classical_thermal_displacements_percent_of_harmonic": 14, "four_phonon_percent_of_heat_carrying_phonons_scattering": 18, "tunnelling_percent_of_conductivity": 31}, "structure": {"cell": {"a": 9.442, "b": 9.155, "c": 5.395}, "sites": [["Mn", "4c", 0, 0.1007, 0.25], ["Mn", "4c", 0, 0.7361, 0.25], ["Si", "8d", 0.2057, 0.4127, 0.0856], ["O", "8d", 0.123, 0.0914, 0.587], ["O", "8d", 0.1271, 0.258, 0.0656], ["O", "8d", 0.1504, 0.4969, 0.8308]], "relaxed_in": "r²SCAN+U (U = 1.7 eV on Mn)", "starting_structure": "a calculated one from the Alexandria database"}, "ground_state": {"method": "r²SCAN+U", "program": "dft", "energy_above_hull_meV_per_atom": 6, "magnetic_order": "antiferromagnetic"}, "notes_on_the_results": {"notes": ["The conductivity would be 24% higher without four-phonon scattering, and 3% lower in the relaxation-time approximation.", "Our own correction for the longest sound waves, which phono3py's mesh samples poorly, gives 6% of the conductivity.", "Tunnelling isn't calculated again for the mean values without four-phonon scattering, with one isotope of each element and in grains, but is held at 0.71 W/(m K).", "By the fitted force constants, the lowest optical mode at Γ is 32 cm⁻¹, with 77% of its kinetic energy on O (67% on O3) and 13% on Mn; and the lowest mode of the waves that double the cell, at q = (1/2, 0, 0), is 38 cm⁻¹, with 60% of its kinetic energy on O (42% on O3 and 10% on O2), 29% on Mn (17% on Mn1 and 12% on Mn2) and 12% on Si. Under 40 cm⁻¹ the fit can be off by tens of cm⁻¹, and can hide a weak instability.", "A separate calculation of its harmonic spectrum, by frozen waves, found no imaginary mode at its own wavevectors.", "The remaining notes are on the crystal's structure and ground state.", "The crystal lies 6 meV per atom above another structure of this formula, a measured one (COD 1544673) in space group P-1."]}, "run_times": {"this_property": ["Drawing of randomly displaced supercells: 3 s on 4 vCPUs (Intel Xeon).", "r²SCAN+U single point, 40 runs (spin-polarised): from 25 s (120 atoms, 4 k-points) to 2.6 min (200 atoms, 4 k-points) on 16 vCPUs, summing to 39 min.", "PBEsol+U single point (40 atoms, 24 k-points, spin-polarised): 41 s on 4 vCPUs (AMD EPYC).", "PBEsol+U single point (40 atoms, 90 k-points, spin-polarised): 39 s on 16 vCPUs (AMD EPYC).", "PBEsol+U relaxation (40 atoms, 24 k-points, spin-polarised, 7 steps): 36 s on 16 vCPUs (AMD EPYC).", "PBEsol+U single point with band energies, 2 runs (40 atoms, 90 k-points, spin-polarised): 47 s (bands at 10 k-points) and 68 s (bands at 36 k-points) on 16 vCPUs (AMD EPYC).", "PBEsol+U DFPT permittivity and Born charges with their ground state (40 atoms, 45 k-points, 96-point k-mesh for the field's response in a reduced basis, spin-polarised): 10 min on 16 vCPUs (AMD EPYC).", "phono3py and FourPhonon, phonon Boltzmann transport with three-phonon scattering and randomly sampled four-phonon processes, after a fit of force constants to given forces (40 atoms, 175 three-phonon q-points): 7.5 min on 16 vCPUs (AMD EPYC).", "Together these used 16 vCPU-hours."]}}